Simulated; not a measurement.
{"formula": "Ca3YTi4O12", "space_group": "Pm", "property": "relaxed structure and formation energy", "method": {"name": "r²SCAN", "program": "dft", "known_error": "On oxides and halides in our tests, it missed measured formation enthalpies by 0.07 eV per atom and volumes by 1% on average. Its competing phases and elements may have used any of our builds. Put on one zero, their energies agreed within 0.13 meV per atom in nine of ten, but about one magnetic run in fifty ended in another state."}, "notes": ["A learned potential took the relaxation's first steps, and DFT finished it. No distortion of lower symmetry was looked for, except any that an order of spins or orbitals brings, so the crystal may be unstable against one.", "The hull is built from a list of measured and predicted phases of these elements, in the same method. Most of those were relaxed by a learned potential and then loosely by DFT, which in a few left the potential's cell as it was.", "In our tests the cohesive energies of 22 transition metals missed by 0.4 eV per atom on average, and a compound carries its elements' errors in proportion.", "The states at the Fermi level are averaged over about 0.1 eV.", "A label such as Ca1 counts that element's sites, in the structure's order.", "Our list of phases has no other structure of this formula, so none was compared.", "The relaxed crystal is itself among the listed phases, one from the Materials Project.", "Without a U, r²SCAN can turn an insulating oxide or halide with moments into a metal.", "r²SCAN can give a metal moments that are too large, or that the real one lacks, and can choose the wrong order."], "caution": "Some of these results are doubtful; see the notes after them.", "structure": {"cell": {"a": 5.349, "b": 7.635, "c": 5.487, "beta": 90.17}, "sites": [["Ca", "1a", 0, 0, 0], ["Ca", "1a", 0.4803, 0, 0.4961], ["Ca", "1b", 0.5023, 0.5, 0.5925], ["Y", "1b", 0.9796, 0.5, 0.1036], ["Ti", "2c", 0.4888, 0.2482, 0.0432], ["Ti", "2c", 0.9934, 0.2482, 0.5478], ["O", "1a", 0.5691, 0, 0.0661], ["O", "1a", 0.9092, 0, 0.5673], ["O", "1b", 0.0739, 0.5, 0.5173], ["O", "1b", 0.3961, 0.5, 0.0212], ["O", "2c", 0.1943, 0.2127, 0.2487], ["O", "2c", 0.2886, 0.2078, 0.7492], ["O", "2c", 0.7029, 0.2985, 0.331], ["O", "2c", 0.7919, 0.2996, 0.8429]], "relaxed_in": "r²SCAN", "before_relaxation": {"source": "a calculated one from the Materials Project", "space_group": "Pm", "cell": {"a": 5.402, "b": 7.724, "c": 5.533, "beta": 90.2}, "sites": [["Ca", "1a", 0, 0, 0], ["Ca", "1a", 0.4826, 0, 0.5007], ["Ca", "1b", 0.5009, 0.5, 0.594], ["Y", "1b", 0.9839, 0.5, 0.102], ["Ti", "2c", 0.4901, 0.2477, 0.046], ["Ti", "2c", 0.9931, 0.248, 0.5479], ["O", "1a", 0.5691, 0, 0.0684], ["O", "1a", 0.9118, 0, 0.5686], ["O", "1b", 0.0704, 0.5, 0.5186], ["O", "1b", 0.4006, 0.5, 0.0257], ["O", "2c", 0.192, 0.2128, 0.2488], ["O", "2c", 0.2895, 0.2089, 0.7509], ["O", "2c", 0.6995, 0.2957, 0.3372], ["O", "2c", 0.7943, 0.2973, 0.848]]}}, "values": {"formation_energy_eV_per_atom": -3.488, "energy_above_hull_meV_per_atom": 0, "cohesive_energy_eV_per_atom": 6.65, "band_gap_eV": 0.0, "states_at_fermi_level_per_eV_per_atom": 0.2, "unenhanced_sommerfeld_coefficient_mJ_per_K2_per_mol_of_atoms": 0.48, "density_g_per_cm3": 4.39, "volume_Å3_per_atom": 11.21, "magnetic_order": "ferromagnetic", "kind_of_order_is_decided_in_this_method": false, "net_moment_μB_per_formula_unit": 0.95, "dimensions_of_bonding": 3, "is_polar": true, "nearest_neighbours_Å": {"Ti–O": 1.95, "Y–O": 2.27, "Ca–O": 2.33}, "neighbours": {"Ca1, Ca2 and Ca3": "8 O at 2.33 to 2.73 Å [more O from 3.06 Å]", "Y": "8 O at 2.27 to 2.60 Å [1 more O at 3.15 Å]", "Ti1 and Ti2": "6 O at 1.95 to 2.00 Å [TiO₆ octahedron, angles 86 to 93°]", "O1 and O2": "2 Ti at 1.95 Å (153° apart) and 2 Ca at 2.33 to 2.42 Å", "O3 and O4": "2 Ti at 1.98 to 1.99 Å (150 to 153° apart), 1 Y at 2.27 to 2.32 Å and 1 Ca at 2.33 to 2.42 Å", "O5 and O8": "2 Ti at 1.96 to 2.00 Å (148 to 154° apart), 2 Ca at 2.36 to 2.69 Å and 1 Y at 2.32 to 2.60 Å", "O6": "2 Ti at 1.95 and 1.96 Å (152° apart) and 3 Ca (1 at 2.35, 1 at 2.61 and 1 at 2.65 Å)", "O7": "2 Ti at 1.99 Å (152° apart), 2 Ca at 2.36 and 2.73 Å and 1 Y at 2.47 Å"}, "shortest_distances_of_other_pairs_Å": {"Y–Ti": 3.1, "Ca–Ti": 3.12, "Ca–Y": 3.71, "Ca–Ca": 3.74, "Ti–Ti": 3.79}, "lowest_mixture_of_other_formulas": [{"formula": "CaTiO3", "space_group": "Pnma", "share_of_atoms": 0.5, "formation_energy_eV_per_atom": -3.447, "structure_is_from": "the Materials Project"}, {"formula": "CaYTi2O6", "space_group": "Pmn2_1", "share_of_atoms": 0.5, "formation_energy_eV_per_atom": -3.507, "structure_is_from": "the Materials Project"}], "energy_above_that_mixture_meV_per_atom": -11}, "notes_on_the_results": {"notes": ["Through its 8 O, Ca1 shares faces with 2 Ti, edges with 2 Ca, 2 Y and 4 Ti, and corners with 6 Ca and 2 Ti. Through its 8 O, Ca2 shares faces with 2 Ti, edges with 4 Ca and 4 Ti, and corners with 2 Ca, 4 Y and 2 Ti. Through its 8 O, Ca3 shares faces with 2 Ti, edges with 2 Ca, 2 Y and 4 Ti, and corners with 4 Ca, 2 Y and 2 Ti. Through its 8 O, Y shares faces with 2 Ti, edges with 4 Ca and 4 Ti, and corners with 6 Ca and 2 Ti. Through its 6 O, Ti1 shares faces with 2 Ca, edges with 2 Ca and 2 Y, and corners with 2 Ca and 6 Ti (Ti–O–Ti 148 to 154°). Through its 6 O, Ti2 shares faces with 1 Ca and 1 Y, edges with 4 Ca, and corners with 1 Ca, 1 Y and 6 Ti (Ti–O–Ti 148 to 154°).", "The formation energy is relative to fcc Ca, hcp Y (ferromagnetic in r²SCAN, unlike the real metal; the moments lower that metal by about 40 meV per Y atom), ω-Ti (lower in r²SCAN than its usual form) and O₂ molecules.", "The magnetic order is undecided, since the lowest states are too close to rank with confidence.", "Its Fermi level lies about 0.5 eV above a gap of about 3.0 eV, with 1 electron between them for every 20 atoms. A functional without exact exchange, or a high symmetry, can spread out a carrier that the real crystal traps."]}, "run_times": {"relaxation_and_ground_state": ["The learned potential PET-MAD, first guess at the structure, which DFT may not use (20 atoms): 28 s on 4 vCPUs (AMD EPYC).", "r²SCAN single point, 2 runs (20 atoms): 15 s (36 k-points, spin-polarised) and 21 s (108 k-points, light settings) on 4 vCPUs (AMD EPYC).", "r²SCAN single point, 9 runs: from 15 s (20 atoms, 108 k-points, spin-polarised, light settings) to 54 s (40 atoms, 72 k-points, spin-polarised, light settings) on 16 vCPUs (AMD EPYC), summing to 4.5 min.", "r²SCAN relaxation (20 atoms, 180 k-points, spin-polarised, 5 steps): 43 s on 16 vCPUs (AMD EPYC).", "r²SCAN single point with band energies, 2 runs (20 atoms, 392 k-points, spin-polarised): 49 s (bands at 5 k-points) and 79 s (bands at 260 k-points) on 16 vCPUs (AMD EPYC).", "Together these used 2.0 vCPU-hours."]}}